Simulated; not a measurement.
{"formula": "MnPt2Zn2", "space_group": "Cmmm", "property": "orbital make-up of the electronic states", "method": {"name": "r²SCAN, with Löwdin's projections of the states", "program": "our DFT code", "known_error": "In our tests on 61 crystals, our DFT code and VASP agreed within 0.05 eV on a centre and 1 point on a share nine times in ten, but another choice of orbitals often changes a share by 10 to 60% of itself, and typically moves a centre by 0.1 eV, or by 0.3 for an early metal's d and 0.7 for a metal's p."}, "notes": ["Our DFT code projects the states on free atoms' orbitals, made orthogonal by Löwdin's method, and our own script averages over energy, so counts and shares are approximate.", "A shell's centre is the mean energy of the middle 80% of its filled states, over all its element's atoms, and its marks are the means around their 10% and 90% points. Its count includes its share of the bonds, so a formally empty shell has one too.", "In our tests against measurement (in arXiv:1505.05245 and arXiv:2007.11150), r²SCAN put the d states of Zn and Cd 1.6 to 3.2 eV too high.", "Energies are from the Fermi level, and states are counted down to −12 eV, or −17 for Zn 3d. A shell may have gaps between its marks, so its centre is a mean and needn't be a level. Weight in a distant band can pull a mark far out, and the centre too.", "Densities of states are of both spins, and are converged to about 5%, except beside narrow peaks and in dips. Those at the Fermi level are averaged over about 0.1 eV, so beside a steep edge they take in its tail.", "These states are calculated without spin–orbit coupling, which would split Pt 5d.", "The remaining notes are on the crystal's structure and ground state.", "r²SCAN can give a metal moments that are too large, or that the real one lacks, and can choose the wrong order."], "caution": "Some of these results are doubtful; see the notes after them.", "values": {"filled_shells": {"Mn 3d": {"electrons_per_atom": 5.5, "centre_eV": -3.44, "lower_mark_eV": -5.2, "upper_mark_eV": -1.6}, "Pt 5d": {"electrons_per_atom": 9.2, "centre_eV": -3.57, "lower_mark_eV": -5.9, "upper_mark_eV": -1.7}, "Zn 3d": {"electrons_per_atom": 10.0, "centre_eV": -7.79, "lower_mark_eV": -8.4, "upper_mark_eV": -6.9}}, "states_at_the_fermi_level_per_eV_per_atom": 0.3, "mean_states_per_eV_per_atom_in_ranges_from_the_fermi_level": {"−1.5 to 0 eV": 0.38, "−0.3 to 0 eV": 0.3, "0 to 0.3 eV": 0.26, "0 to 1.5 eV": 0.38}, "shares_at_the_fermi_level_percent": {"Pt 5d": 24, "Mn 3d": 20, "Zn 3d": 1, "the rest": 55}, "states_at_the_fermi_level_per_eV_per_atom_of_its_element": {"Mn 3d": 0.31, "Pt 5d": 0.18, "Zn 3d": 0.006}}, "structure": {"cell": {"a": 3.85, "b": 13.502, "c": 2.773}, "sites": [["Mn", "2a", 0, 0, 0], ["Pt", "4j", 0, 0.3903, 0.5], ["Zn", "4i", 0, 0.1954, 0]], "relaxed_in": "r²SCAN", "starting_structure": "a calculated one from the Alexandria database"}, "ground_state": {"method": "r²SCAN", "program": "our DFT code", "energy_above_hull_meV_per_atom": 77, "magnetic_order": "antiferromagnetic"}, "notes_on_the_results": {"notes": ["Within 1.5 eV of the Fermi level the density of states, per eV and atom and averaged over about 0.1 eV, is highest (1.01) at the lower end of that range. Within 1.5 eV of the Fermi level it is lowest (0.24) at +0.35 eV.", "The rest of the states lies in shells that aren't named, such as most elements' outer s, or in no orbital, as between the atoms. At the Fermi level it is so large that the named shells are a poor description. Most metals' empty p shells aren't projected on, so their neighbours' counts and shares take in part of that weight."]}, "run_times": {"this_property": ["Our DFT code, r²SCAN single point with density of states (10 atoms, 10×10×10 k-mesh, 18×18×18 k-mesh for the density of states, spin-polarised): 4.9 min on 16 vCPUs (Intel Xeon)."]}}